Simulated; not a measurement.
{"formula": "ScRuSbO6", "space_group": "P4_2nm", "property": "lattice thermal conductivity", "of": {"temperature_K": 600}, "method": {"name": "the phonons' Boltzmann equation with three-phonon, four-phonon and isotope scattering but none by spins, and wave-like tunnelling between branches, on forces from r²SCAN", "program": "The DFT code, phono3py 4.13 and FourPhonon 1.3, with our own scripts for the force constants", "known_error": "In our test of r²SCAN near 300 K on 44 crystals that are bonded in three dimensions, it lay typically 13% above single crystals' measured values and 50% above polycrystals', and one in ten was off by a factor of 2. None of those was a metal or a magnet, or held hydrogen."}, "notes": ["The conductivity is a mean over directions, for the perfect lattice as it is at 0 K, whether or not that survives to this temperature.", "The force constants were fitted to the forces in 40 randomly displaced supercells, with Born charges found by perturbation theory with PBEsol+U, on the crystal as relaxed in that, with a U of 3.5 eV on Ru.", "The forces are those of the antiferromagnetic state that was calculated, at 0 K. Heat that the spins carry is left out, and so is their scattering of phonons. That scattering would lower the lattice's part, above all where the spins are disordered. In our test at 300 K, MnF₂, MnO and MnTe, and NiO and Fe₂O₃ with a U, came out at 0.7 to 1.4 times their measured conductivities, but Cr₂O₃ at 3.4 times.", "The strongest bonds set the cubic forces' share, which says little of a loosely held atom.", "The carriers' medians are weighted by the heat that each mode carries, and that of the free path needn't be the product of the other two. These medians follow whichever modes still carry the heat, so more scattering can raise them.", "Branches are counted from the lowest at each wavevector.", "The phonons' mesh has 405 wavevectors, and a listed mode's share of the heat is that of all its equivalent wavevectors together. The modes nearest Γ also stand for the longer waves that the mesh misses, so their shares, and those of the lowest frequencies, depend on the mesh.", "Tunnelling between branches is in the conductivity, and is left out of the shares of the heat and of the medians.", "The crystal is taken as perfectly ordered, and any mixing of its elements on one kind of site, as in a solid solution, would usually lower the conductivity, and greatly if their masses differ widely.", "The heat capacity and the diffusivity too are the vibrations' alone.", "Wavevectors q are in the reciprocal axes of the conventional cell.", "The values leave out spin–orbit coupling.", "The remaining notes are on the crystal's structure and ground state.", "The magnetic orders were compared without spin–orbit coupling, which is strong on Ru, and can change which is lowest.", "r²SCAN can choose the wrong magnetic order, or give one to a crystal that really has none."], "caution": "The crystal's structure or ground state is in some doubt; see the notes after the results.", "values": {"conductivity_W_per_m_K": 10, "conductivity_by_axis_W_per_m_K": {"a": 9.5, "b": 9.5, "c": 12}, "isotopically_pure_conductivity_W_per_m_K": 10, "conductivity_in_100_nm_grains_W_per_m_K": 7.0, "conductivity_by_axis_within_one_100_nm_grain_W_per_m_K": {"a": 6.7, "b": 6.7, "c": 7.5}, "frequency_below_which_heat_is_carried_in_100_nm_grains_cm-1": {"50%": 106, "90%": 274}, "percent_of_heat_by_the_lowest_three_branches_in_100_nm_grains": 60, "lattice_thermal_diffusivity_mm2_per_s": 3.1, "isochoric_heat_capacity_MJ_per_m3_K": 3.32, "heat_carriers": {"median_free_path_nm": 37, "median_speed_km_per_s": 3.7, "median_lifetime_ps": 8.1, "percent_of_heat_capacity_that_carries_half_the_heat": 0.86}, "frequency_below_which_heat_is_carried_cm-1": {"50%": 84, "90%": 226}, "percent_of_heat_by_frequency_cm-1": {"0 to 50": 19, "50 to 100": 40, "100 to 150": 23, "150 to 200": 6, "200 to 250": 4, "250 to 300": 3, "over 300": 5}, "percent_of_heat_by_branch": {"1": 32, "2": 19, "3": 20, "4": 5, "5": 6, "6": 2, "7 to 54": 16}, "modes_that_carry_the_most_heat": [{"branch": 3, "at": "q = (1/9, 0, 1/5)", "equivalent_wavevectors": 8, "frequency_cm-1": 82, "speed_km_per_s": 7.6, "lifetime_ps": 14, "percent_of_heat": 5.2}, {"branch": 1, "at": "q = (1/9, 0, 0)", "equivalent_wavevectors": 4, "frequency_cm-1": 33, "speed_km_per_s": 4.1, "lifetime_ps": 66, "percent_of_heat": 4.4}, {"branch": 3, "at": "q = (0, 0, 1/5)", "equivalent_wavevectors": 2, "frequency_cm-1": 59, "speed_km_per_s": 8.3, "lifetime_ps": 34, "percent_of_heat": 4.0}, {"branch": 1, "at": "q = (1/9, 0, 1/5)", "equivalent_wavevectors": 8, "frequency_cm-1": 41, "speed_km_per_s": 3.7, "lifetime_ps": 35, "percent_of_heat": 3.2}, {"branch": 3, "at": "q = (1/9, 0, 0)", "equivalent_wavevectors": 4, "frequency_cm-1": 53, "speed_km_per_s": 6.6, "lifetime_ps": 18, "percent_of_heat": 3.1}, {"branch": 1, "at": "q = (1/9, 1/9, 1/5)", "equivalent_wavevectors": 8, "frequency_cm-1": 42, "speed_km_per_s": 3.4, "lifetime_ps": 34, "percent_of_heat": 2.3}, {"branch": 1, "at": "q = (0, 0, 1/5)", "equivalent_wavevectors": 2, "frequency_cm-1": 30, "speed_km_per_s": 4.2, "lifetime_ps": 71, "percent_of_heat": 2.2}, {"branch": 2, "at": "q = (0, 0, 1/5)", "equivalent_wavevectors": 2, "frequency_cm-1": 30, "speed_km_per_s": 4.2, "lifetime_ps": 71, "percent_of_heat": 2.2}], "heat_capacity_weighted_anharmonic_linewidth_percent_of_frequency": 2.1, "cubic_forces_at_classical_thermal_displacements_percent_of_harmonic": 19, "four_phonon_percent_of_heat_carrying_phonons_scattering": 6, "tunnelling_percent_of_conductivity": 7}, "structure": {"cell": {"a": 4.679, "c": 9.415}, "sites": [["Sc", "2a", 0, 0, 0], ["Ru", "2a", 0, 0, 0.3304], ["Sb", "2a", 0, 0, 0.664], ["O", "4c", 0.1866, 0.1866, 0.4956], ["O", "4c", 0.2004, 0.2004, 0.1661], ["O", "4c", 0.2017, 0.2017, 0.8235]], "relaxed_in": "r²SCAN", "starting_structure": "a calculated one from the Alexandria database"}, "ground_state": {"method": "r²SCAN", "program": "dft", "energy_above_hull_meV_per_atom": 39, "magnetic_order": "antiferromagnetic"}, "notes_on_the_results": {"notes": ["The conductivity would be 6% higher without four-phonon scattering, and unchanged in the relaxation-time approximation.", "Our own correction for the longest sound waves, which phono3py's mesh samples poorly, gives 13% of the conductivity.", "The grains' walls are taken to scatter every phonon. The conductivity in grains includes 0.69 W/(m K) of tunnelling, which was calculated again with the walls' scattering added to the modes' widths. The values by axis within one grain include tunnelling.", "Tunnelling isn't calculated again for the mean values without four-phonon scattering and with one isotope of each element, but is held at 0.68 W/(m K).", "By the fitted force constants, the lowest optical mode at Γ is 117 cm⁻¹, moving the atoms mostly perpendicular to c, with 63% of its kinetic energy on Sb, 16% on Sc and 12% on O; and the lowest mode of the waves that double the cell, at Z, is 70 cm⁻¹, moving the atoms mostly perpendicular to c, with 36% of its kinetic energy on Sb, 25% on Ru, 22% on O and 17% on Sc. A mode can be low because its atoms are heavy, so these shares needn't show which atom is held most loosely.", "A separate calculation of its harmonic spectrum, by frozen waves, found no imaginary mode at its own wavevectors.", "The remaining notes are on the crystal's structure and ground state.", "Without a U, the gap in r²SCAN of a compound with moments on an open d shell can be several times too narrow."]}, "run_times": {"this_property": ["Drawing of randomly displaced supercells: 4 s on 4 vCPUs (AMD EPYC).", "r²SCAN single point, 44 runs (spin-polarised): from 42 s (144 atoms, 4 k-points) to 4.5 min (180 atoms, 12 k-points) on 16 vCPUs, summing to 70 min.", "PBEsol+U single point, 2 runs (36 atoms, 32 k-points, spin-polarised): 31 to 34 s each on 4 vCPUs (AMD EPYC).", "PBEsol+U single point (36 atoms, 100 k-points, spin-polarised): 20 s on 16 vCPUs (AMD EPYC).", "PBEsol+U search for the lowest filling of the orbitals (36 atoms, 9 k-points, spin-polarised, light settings): 1.9 min on 4 vCPUs (AMD EPYC).", "PBEsol+U relaxation (36 atoms, 32 k-points, spin-polarised, 8 steps): 18 s on 16 vCPUs (AMD EPYC).", "PBEsol+U single point with band energies, 2 runs (36 atoms, 100 k-points, spin-polarised): 39 s (bands at 37 k-points) and 42 s (bands at 41 k-points) on 16 vCPUs (AMD EPYC).", "PBEsol+U DFPT permittivity and Born charges with their ground state (36 atoms, 32 k-points, further k-points of its own for the field's response, spin-polarised): 83 s on 16 vCPUs (AMD EPYC).", "phono3py and FourPhonon, phonon Boltzmann transport with three-phonon scattering and randomly sampled four-phonon processes, after a fit of force constants to given forces (18 atoms, 405 three-phonon q-points): 3.0 min on 16 vCPUs (AMD EPYC).", "Together these used 21 vCPU-hours."]}}